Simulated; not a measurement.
{"formula": "CaB5O7F3", "space_group": "Cmc2_1", "property": "Raman spectrum", "method": {"name": "harmonic modes at Γ, from force constants, Born charges and Raman tensors by perturbation theory in r²SCAN, with Placzek's formula for a powder's areas at 532 nm and 300 K, off resonance", "program": "The DFT code, with our own scripts for the modes, their symmetries and their areas", "known_error": "In our tests on 40 insulators, half of 110 measured Raman lines were met within 1.4%, and nine in ten within 7%; the line of largest area was the one that is measured strongest in 8 of 10 crystals (whose spectra we took from memory), and no efficiency was set against a measured one."}, "notes": ["Strongest means of largest area. Widths aren't calculated, and a narrow line may stand taller.", "Only a few kinds of bond are examined in naming a mode's motion, so it may also stretch others.", "The remaining notes are on the crystal's structure and ground state.", "The gap in r²SCAN is typically 20 to 30% too narrow, by our tests."], "caution": "Some of these results are doubtful; see the notes after them.", "structure": {"cell": {"a": 9.895, "b": 8.38, "c": 7.947}, "sites": [["Ca", "4a", 0, 0.2393, 0], ["B", "4a", 0, 0.1726, 0.3772], ["B", "8b", 0.1338, 0.3618, 0.5769], ["B", "8b", 0.2362, 0.2328, 0.3245], ["O", "4a", 0, 0.3119, 0.4978], ["O", "8b", 0.1158, 0.1748, 0.2691], ["O", "8b", 0.1441, 0.2936, 0.7436], ["O", "8b", 0.2449, 0.3172, 0.4703], ["F", "4a", 0, 0.0317, 0.4782], ["F", "8b", 0.1304, 0.4685, 0.0884]], "relaxed_in": "r²SCAN", "starting_structure": "a calculated one from the Open Quantum Materials Database"}, "values": {"lines_allowed_by_symmetry": 93, "strongest_line_cm-1": 106, "strongest_line_percent_of_area": 13, "strongest_line_efficiency_1e-9_per_cm_per_sr": 7.1, "total_efficiency_1e-9_per_cm_per_sr": 53, "lines": [{"frequency_cm-1": 15, "symmetry": "A2", "area_percent_of_strongest": null, "kinetic_energy_and_motion": "F 53%, O 38%"}, {"frequency_cm-1": 106, "symmetry": "A1", "area_percent_of_strongest": 100, "kinetic_energy_and_motion": "F 35%, O 33%, Ca 22%"}, {"frequency_cm-1": 107, "symmetry": "B1", "area_percent_of_strongest": 18, "kinetic_energy_and_motion": "F 49%, O 42%"}, {"frequency_cm-1": 118, "symmetry": "B1", "area_percent_of_strongest": "<1", "kinetic_energy_and_motion": "O 53%, F 35%"}, {"frequency_cm-1": 127, "symmetry": "B2", "area_percent_of_strongest": "<1", "kinetic_energy_and_motion": "F 50%, O 35%"}, {"frequency_cm-1": 128, "symmetry": "A2", "area_percent_of_strongest": 7, "kinetic_energy_and_motion": "F 60%, O 35%"}, {"frequency_cm-1": 133, "symmetry": "A1", "area_percent_of_strongest": 25, "kinetic_energy_and_motion": "F 47%, O 38%"}, {"frequency_cm-1": 143, "symmetry": "B2", "area_percent_of_strongest": 21, "kinetic_energy_and_motion": "F 47%, O 41%"}, {"frequency_cm-1": 150, "symmetry": "A2", "area_percent_of_strongest": 3, "kinetic_energy_and_motion": "O 33%, Ca 32%, F 24%"}, {"frequency_cm-1": 158, "symmetry": "B1", "area_percent_of_strongest": 4, "kinetic_energy_and_motion": "F 55%, O 43%"}, {"frequency_cm-1": 183, "symmetry": "A1", "area_percent_of_strongest": 21, "kinetic_energy_and_motion": "O 60%, F 21%"}, {"frequency_cm-1": 189, "symmetry": "B2", "area_percent_of_strongest": 1, "kinetic_energy_and_motion": "Ca 70%"}, {"frequency_cm-1": 190, "symmetry": "B1", "area_percent_of_strongest": 3, "kinetic_energy_and_motion": "Ca 78%"}, {"frequency_cm-1": 191, "symmetry": "A1", "area_percent_of_strongest": 4, "kinetic_energy_and_motion": "Ca 81%"}, {"frequency_cm-1": 194, "symmetry": "A2", "area_percent_of_strongest": "<1", "kinetic_energy_and_motion": "Ca 52%, O 33%"}, {"frequency_cm-1": 210, "symmetry": "A2", "area_percent_of_strongest": 28, "kinetic_energy_and_motion": "F 50%, O 31%"}, {"frequency_cm-1": 214, "symmetry": "B2", "area_percent_of_strongest": 1, "kinetic_energy_and_motion": "Ca 71%, O 17%"}, {"frequency_cm-1": 223, "symmetry": "A1", "area_percent_of_strongest": 12, "kinetic_energy_and_motion": "Ca 62%, O 24%"}, {"frequency_cm-1": 234, "symmetry": "B2", "area_percent_of_strongest": 3, "kinetic_energy_and_motion": "F 42%, O 36%, Ca 17%"}, {"frequency_cm-1": 241, "symmetry": "A2", "area_percent_of_strongest": "<1", "kinetic_energy_and_motion": "O 69%, B 18%"}, {"frequency_cm-1": 241, "symmetry": "A1", "area_percent_of_strongest": 29, "kinetic_energy_and_motion": "F 49%, O 44%"}, {"frequency_cm-1": 281, "symmetry": "B1", "area_percent_of_strongest": "<1", "kinetic_energy_and_motion": "F 63%, O 26%"}, {"frequency_cm-1": 287, "symmetry": "A2", "area_percent_of_strongest": 2, "kinetic_energy_and_motion": "O 48%, F 38%"}, {"frequency_cm-1": 294, "symmetry": "B2", "area_percent_of_strongest": 2, "kinetic_energy_and_motion": "O 49%, F 40%"}, {"frequency_cm-1": 308, "symmetry": "B1", "area_percent_of_strongest": 3, "kinetic_energy_and_motion": "O 57%, F 34%"}, {"frequency_cm-1": 317, "symmetry": "A1", "area_percent_of_strongest": 33, "kinetic_energy_and_motion": "F 59%, O 30%"}, {"frequency_cm-1": 325, "symmetry": "B2", "area_percent_of_strongest": 2, "kinetic_energy_and_motion": "F 63%, O 26%"}, {"frequency_cm-1": 325, "symmetry": "A2", "area_percent_of_strongest": "<1", "kinetic_energy_and_motion": "O 62%, F 26%"}, {"frequency_cm-1": 329, "symmetry": "A1", "area_percent_of_strongest": 13, "kinetic_energy_and_motion": "F 49%, O 40%"}, {"frequency_cm-1": 341, "symmetry": "B1", "area_percent_of_strongest": "<1", "kinetic_energy_and_motion": "O 67%, F 25%"}, {"frequency_cm-1": 344, "symmetry": "B2", "area_percent_of_strongest": 3, "kinetic_energy_and_motion": "O 67%, F 19%"}, {"frequency_cm-1": 391, "symmetry": "A1", "area_percent_of_strongest": 64, "kinetic_energy_and_motion": "O 75%"}, {"frequency_cm-1": 403, "symmetry": "B2", "area_percent_of_strongest": "<1", "kinetic_energy_and_motion": "O 61%, B 20%, F 18%"}, {"frequency_cm-1": 415, "symmetry": "B1", "area_percent_of_strongest": 1, "kinetic_energy_and_motion": "O 57%, B 27%, F 16%"}, {"frequency_cm-1": 425, "symmetry": "A2", "area_percent_of_strongest": "<1", "kinetic_energy_and_motion": "O 60%, B 21%, F 19%"}, {"frequency_cm-1": 440, "symmetry": "B2", "area_percent_of_strongest": 2, "kinetic_energy_and_motion": "O 71%, B 15%"}, {"frequency_cm-1": 455, "symmetry": "A2", "area_percent_of_strongest": 5, "kinetic_energy_and_motion": "O 53%, F 24%, B 23%"}, {"frequency_cm-1": 473, "symmetry": "A1", "area_percent_of_strongest": 23, "kinetic_energy_and_motion": "O 65%, F 20%"}, {"frequency_cm-1": 493, "symmetry": "A1", "area_percent_of_strongest": 15, "kinetic_energy_and_motion": "O 59%, F 31%"}, {"frequency_cm-1": 501, "symmetry": "B1", "area_percent_of_strongest": 2, "kinetic_energy_and_motion": "O 51%, F 37%"}, {"frequency_cm-1": 519, "symmetry": "B2", "area_percent_of_strongest": "<1", "kinetic_energy_and_motion": "O 54%, F 28%, B 17%"}, {"frequency_cm-1": 527, "symmetry": "A2", "area_percent_of_strongest": "<1", "kinetic_energy_and_motion": "F 50%, O 38%"}, {"frequency_cm-1": 536, "symmetry": "B1", "area_percent_of_strongest": 3, "kinetic_energy_and_motion": "O 55%, B 30%"}, {"frequency_cm-1": 557, "symmetry": "A2", "area_percent_of_strongest": "<1", "kinetic_energy_and_motion": "O 64%, B 24%"}, {"frequency_cm-1": 565, "symmetry": "A1", "area_percent_of_strongest": 41, "kinetic_energy_and_motion": "F 44%, O 34%, B 21%"}, {"frequency_cm-1": 569, "symmetry": "B2", "area_percent_of_strongest": 6, "kinetic_energy_and_motion": "F 45%, O 42%"}, {"frequency_cm-1": 589, "symmetry": "B2", "area_percent_of_strongest": 3, "kinetic_energy_and_motion": "O 50%, B 38%"}, {"frequency_cm-1": 596, "symmetry": "A1", "area_percent_of_strongest": 17, "kinetic_energy_and_motion": "O 61%, F 28%"}, {"frequency_cm-1": 601, "symmetry": "B1", "area_percent_of_strongest": 5, "kinetic_energy_and_motion": "O 67%, B 26%"}, {"frequency_cm-1": 616, "symmetry": "A1", "area_percent_of_strongest": 46, "kinetic_energy_and_motion": "O 58%, B 34%"}, {"frequency_cm-1": 644, "symmetry": "B2", "area_percent_of_strongest": "<1", "kinetic_energy_and_motion": "O 68%, F 19%"}, {"frequency_cm-1": 667, "symmetry": "A1", "area_percent_of_strongest": 4, "kinetic_energy_and_motion": "B 67%, O 30%"}, {"frequency_cm-1": 671, "symmetry": "A2", "area_percent_of_strongest": "<1", "kinetic_energy_and_motion": "B 60%, O 38%"}, {"frequency_cm-1": 673, "symmetry": "B2", "area_percent_of_strongest": 1, "kinetic_energy_and_motion": "B 65%, O 35%"}, {"frequency_cm-1": 683, "symmetry": "B1", "area_percent_of_strongest": 3, "kinetic_energy_and_motion": "B 49%, O 47%"}, {"frequency_cm-1": 699, "symmetry": "B1", "area_percent_of_strongest": "<1", "kinetic_energy_and_motion": "O 45%, B 44%"}, {"frequency_cm-1": 703, "symmetry": "B2", "area_percent_of_strongest": "<1", "kinetic_energy_and_motion": "O 54%, B 34%"}, {"frequency_cm-1": 733, "symmetry": "A2", "area_percent_of_strongest": "<1", "kinetic_energy_and_motion": "O 65%, B 30%"}, {"frequency_cm-1": 738, "symmetry": "A1", "area_percent_of_strongest": 51, "kinetic_energy_and_motion": "O 53%, B 39%"}, {"frequency_cm-1": 803, "symmetry": "A2", "area_percent_of_strongest": "<1", "kinetic_energy_and_motion": "O 73%, B 26%"}, {"frequency_cm-1": 806, "symmetry": "B1", "area_percent_of_strongest": 1, "kinetic_energy_and_motion": "B 61%, O 28%; stretches B–O"}, {"frequency_cm-1": 811, "symmetry": "B2", "area_percent_of_strongest": 1, "kinetic_energy_and_motion": "O 55%, F 23%, B 21%"}, {"frequency_cm-1": 820, "symmetry": "B1", "area_percent_of_strongest": 1, "kinetic_energy_and_motion": "O 92%; stretches B–O"}, {"frequency_cm-1": 823, "symmetry": "A2", "area_percent_of_strongest": 2, "kinetic_energy_and_motion": "B 49%, O 48%; stretches B–O"}, {"frequency_cm-1": 838, "symmetry": "A1", "area_percent_of_strongest": 1, "kinetic_energy_and_motion": "O 70%, B 16%; stretches B–O"}, {"frequency_cm-1": 850, "symmetry": "B2", "area_percent_of_strongest": 3, "kinetic_energy_and_motion": "B 49%, O 45%; stretches B–O"}, {"frequency_cm-1": 859, "symmetry": "A1", "area_percent_of_strongest": 12, "kinetic_energy_and_motion": "B 47%, O 41%"}, {"frequency_cm-1": 884, "symmetry": "B1", "area_percent_of_strongest": 2, "kinetic_energy_and_motion": "O 59%, B 39%"}, {"frequency_cm-1": 952, "symmetry": "A2", "area_percent_of_strongest": "<1", "kinetic_energy_and_motion": "B 53%, O 33%; stretches B–F"}, {"frequency_cm-1": 955, "symmetry": "A1", "area_percent_of_strongest": 30, "kinetic_energy_and_motion": "B 62%, O 26%; stretches B–F"}, {"frequency_cm-1": 966, "symmetry": "B2", "area_percent_of_strongest": 3, "kinetic_energy_and_motion": "O 47%, B 46%"}, {"frequency_cm-1": 988, "symmetry": "B1", "area_percent_of_strongest": 1, "kinetic_energy_and_motion": "B 76%, O 17%; stretches B–F and B–O"}, {"frequency_cm-1": 1004, "symmetry": "A1", "area_percent_of_strongest": 29, "kinetic_energy_and_motion": "B 60%, O 37%; stretches B–O"}, {"frequency_cm-1": 1016, "symmetry": "B2", "area_percent_of_strongest": 1, "kinetic_energy_and_motion": "B 73%, O 17%; stretches B–F"}, {"frequency_cm-1": 1016, "symmetry": "A2", "area_percent_of_strongest": "<1", "kinetic_energy_and_motion": "B 70%, O 30%; stretches B–O"}, {"frequency_cm-1": 1025, "symmetry": "A1", "area_percent_of_strongest": "<1", "kinetic_energy_and_motion": "B 69%, O 29%; stretches B–O"}, {"frequency_cm-1": 1064, "symmetry": "B2", "area_percent_of_strongest": "<1", "kinetic_energy_and_motion": "B 55%, O 43%; stretches B–O"}, {"frequency_cm-1": 1071, "symmetry": "A2", "area_percent_of_strongest": "<1", "kinetic_energy_and_motion": "O 58%, B 42%; stretches B–O"}, {"frequency_cm-1": 1075, "symmetry": "A1", "area_percent_of_strongest": 4, "kinetic_energy_and_motion": "B 70%, O 28%; stretches B–O"}, {"frequency_cm-1": 1095, "symmetry": "B2", "area_percent_of_strongest": "<1", "kinetic_energy_and_motion": "B 78%, O 22%; stretches B–O"}, {"frequency_cm-1": 1097, "symmetry": "B1", "area_percent_of_strongest": "<1", "kinetic_energy_and_motion": "B 60%, O 40%; stretches B–O"}, {"frequency_cm-1": 1194, "symmetry": "A1", "area_percent_of_strongest": 8, "kinetic_energy_and_motion": "O 59%, B 40%; stretches B–O"}, {"frequency_cm-1": 1223, "symmetry": "A2", "area_percent_of_strongest": "<1", "kinetic_energy_and_motion": "B 56%, O 43%; stretches B–O"}, {"frequency_cm-1": 1228, "symmetry": "B1", "area_percent_of_strongest": 2, "kinetic_energy_and_motion": "B 51%, O 49%; stretches B–O"}, {"frequency_cm-1": 1236, "symmetry": "B2", "area_percent_of_strongest": 1, "kinetic_energy_and_motion": "B 51%, O 49%; stretches B–O"}, {"frequency_cm-1": 1353, "symmetry": "A2", "area_percent_of_strongest": "<1", "kinetic_energy_and_motion": "B 74%, O 26%; stretches B–O"}, {"frequency_cm-1": 1362, "symmetry": "A1", "area_percent_of_strongest": 3, "kinetic_energy_and_motion": "B 75%, O 25%; stretches B–O"}, {"frequency_cm-1": 1389, "symmetry": "B1", "area_percent_of_strongest": "<1", "kinetic_energy_and_motion": "B 78%, O 22%; stretches B–O"}, {"frequency_cm-1": 1397, "symmetry": "A2", "area_percent_of_strongest": "<1", "kinetic_energy_and_motion": "B 77%, O 22%; stretches B–O"}, {"frequency_cm-1": 1425, "symmetry": "B1", "area_percent_of_strongest": 2, "kinetic_energy_and_motion": "B 70%, O 29%; stretches B–O"}, {"frequency_cm-1": 1447, "symmetry": "A1", "area_percent_of_strongest": "<1", "kinetic_energy_and_motion": "B 68%, O 32%; stretches B–O"}, {"frequency_cm-1": 1457, "symmetry": "B2", "area_percent_of_strongest": "<1", "kinetic_energy_and_motion": "B 69%, O 30%; stretches B–O"}, {"frequency_cm-1": 1467, "symmetry": "B2", "area_percent_of_strongest": "<1", "kinetic_energy_and_motion": "B 68%, O 31%; stretches B–O"}], "optical_modes_by_where_symmetry_allows_them": {"Raman": "22A2", "Raman and infrared": "25A1 + 21B1 + 25B2"}, "mean_electronic_permittivity": 2.36}, "ground_state": {"method": "r²SCAN", "program": "dft", "energy_above_hull_meV_per_atom": 0, "magnetic_order": "none"}, "notes_on_the_results": {"notes": ["Its lines under 50 cm⁻¹ aren't counted among the strongest, in the shares or in the efficiencies. They lie close to the laser's own line, and their areas go nearly as the inverse square of an unsure frequency. As calculated, and in percent of the strongest line above 50 cm⁻¹, the area is 199 at 15 cm⁻¹.", "In the vibration at 106 cm⁻¹, with the largest move of an atom taken as 0.1 Å, the first-order changes of length include 0.00 to +0.04 Å for Ca–F (2.28 to 2.42 Å long, and changing most at 2.42) and 0.00 to +0.03 Å for Ca–O (2.49 to 2.58 Å long, and changing most at 2.53).", "For the three strongest lines above 50 cm⁻¹, the sites with at least 15% of the kinetic energy are: F1 (24%), Ca (22%) and O4 (19%) in the A1 line at 106 cm⁻¹; O1 (24%), O2 (20%) and O4 (18%) in the A1 line at 391 cm⁻¹; B2 (24%), O3 (21%) and O2 (18%) in the A1 line at 738 cm⁻¹. An element's sites are numbered in the structure's order.", "The lowest frequency is too near zero to tell whether the crystal would distort, since for such a vibration a real one under 20 cm⁻¹ can't be told from an imaginary one.", "Polar modes are given at their transverse frequencies, with only the Raman area that is scattered within about 15 cm⁻¹ of those. Their longitudinal and oblique waves scatter at other frequencies, up to 1500 cm⁻¹, and are left out of the lines, the total and the shares.", "In its harmonic spectrum, by frozen waves, a mode at Γ or on the zone's boundary is too soft, beside the calculation's noise, to be sure of its frequency or that it's real."]}, "run_times": {"this_property": ["r²SCAN DFPT Γ-point phonons, permittivity and Born charges with their ground state (32 atoms, 32 k-points, further k-points of its own for the field's response): 63 s on 16 vCPUs (AMD EPYC).", "r²SCAN DFPT Raman tensors and χ⁽²⁾ with their ground state (32 atoms, 18 k-points, 48-point k-mesh for the density and further k-points of its own for the field's response): 42 s on 16 vCPUs (AMD EPYC).", "Together these used 28 vCPU-minutes."]}}